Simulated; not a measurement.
{"formula": "Zr5Sn3", "space_group": "P6_3/mcm", "property": "orbital make-up of the electronic states", "method": {"name": "r²SCAN, with Löwdin's projections of the states", "program": "our DFT code", "known_error": "In our tests on 61 crystals, our DFT code and VASP agreed within 0.05 eV on a centre and 1 point on a share nine times in ten, but another choice of orbitals often changes a share by 10 to 60% of itself, and typically moves a centre by 0.1 eV, or by 0.3 for an early metal's d and 0.7 for a metal's p."}, "notes": ["Our DFT code projects the states on free atoms' orbitals, made orthogonal by Löwdin's method, and our own script averages over energy, so counts and shares are approximate.", "A shell's centre is the mean energy of the middle 80% of its filled states, over all its element's atoms, and its marks are the means around their 10% and 90% points. Its count includes its share of the bonds, so a formally empty shell has one too.", "Energies are from the Fermi level, and states are counted down to −17 eV. A shell may have gaps between its marks, so its centre is a mean and needn't be a level. Weight in a distant band can pull a mark far out, and the centre too.", "Densities of states are of both spins, and are converged to about 5%, except beside narrow peaks and in dips. Those at the Fermi level are averaged over about 0.1 eV, so beside a steep edge they take in its tail.", "The rest of the states lies in shells that aren't named, such as most elements' outer s, or in no orbital, as between the atoms. Most metals' empty p shells aren't projected on, so their neighbours' counts and shares take in part of that weight.", "These states are calculated without spin–orbit coupling, which would split Sn 5p."], "values": {"filled_shells": {"Zr 4d": {"electrons_per_atom": 3.1, "centre_eV": -1.71, "lower_mark_eV": -4.9, "upper_mark_eV": -0.4}, "Sn 5s": {"electrons_per_atom": 1.3, "centre_eV": -8.0, "lower_mark_eV": -9.1, "upper_mark_eV": -5.5}, "Sn 5p": {"electrons_per_atom": 3.0, "centre_eV": -2.75, "lower_mark_eV": -4.7, "upper_mark_eV": -1.3}}, "states_at_the_fermi_level_per_eV_per_atom": 0.49, "mean_states_per_eV_per_atom_in_ranges_from_the_fermi_level": {"−1.5 to 0 eV": 0.82, "−0.3 to 0 eV": 0.48, "0 to 0.3 eV": 0.55, "0 to 1.5 eV": 0.69}, "shares_at_the_fermi_level_percent": {"Zr 4d": 89, "Sn 5p": 6, "the rest": 5}, "states_at_the_fermi_level_per_eV_per_atom_of_its_element": {"Zr 4d": 0.69, "Sn 5s": 0.005, "Sn 5p": 0.072}}, "structure": {"cell": {"a": 8.521, "c": 5.795}, "sites": [["Zr", "4d", "1/3", "2/3", 0], ["Zr", "6g", 0.2484, 0, 0.25], ["Sn", "6g", 0.6089, 0, 0.25]], "relaxed_in": "r²SCAN", "starting_structure": "a calculated one from the Materials Project"}, "ground_state": {"method": "r²SCAN", "program": "our DFT code", "energy_above_hull_meV_per_atom": 0, "magnetic_order": "none"}, "notes_on_the_results": {"notes": ["Within 1.5 eV of the Fermi level the density of states, per eV and atom and averaged over about 0.1 eV, is highest (1.36) at −1.10 eV. It stays above half of that from −1.93 to −0.58 eV, which reaches beyond those 1.5 eV. Within 1.5 eV of the Fermi level it is lowest (0.47) at −0.20 eV."]}, "run_times": {"this_property": ["Our DFT code, r²SCAN single point with density of states (16 atoms, 150 k-points, 972-point k-mesh for the density of states): 25 s on 16 vCPUs (AMD EPYC)."]}}